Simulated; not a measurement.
{"formula": "Ni5SnP", "space_group": "P4/mmm", "property": "optical response and colour of a metal", "method": {"name": "r²SCAN", "program": "dft", "known_error": "In our tests on 21 metals, its reflectance near 633 nm missed the measured one by 4 percentage points in the median, but by 19 to 28 in copper, TiN and AuAl₂, and in an earlier test by 38 in VN."}, "notes": ["The spectrum is that of independent particles, without local fields or spin–orbit coupling. The free electrons' damping isn't calculated, but taken as 0.1 eV. The transitions between bands are smeared by 0.1 eV, and their lifetimes, which would smooth peaks and dips, are left out.", "A reflectance is a flat surface's at normal incidence, and the colour is that of its mirror reflection in daylight. They and ε are means over polarisations. The film is free-standing and has that mean ε, and the sunlight is AM1.5G. The sphere is far smaller than the wavelength, and a value for a range is a mean over photon energy.", "The lowest plasmon is taken as the first energy at which ε₁ rises through zero with an ε₂ under 2, or under 5 if that zero is sharp. The strongest peak of energy loss can lie far higher. Over 8 eV ε₁ often grazes zero, so the plasmon can be many eV wide, and another zero could have counted. Its energy hasn't been tested against measurement."], "values": {"unscreened_plasma_energy_of_free_electrons_eV": 3.99, "least_unscreened_plasma_energy_over_polarisations_eV": 3.83, "polarisation_of_plasmon_and_onset": "along c", "lowest_plasmon_eV": 18.64, "interband_onset_eV": null, "reflectance_percent": {"450 nm": 49, "550 nm": 56, "633 nm": 60, "650 nm": 61}, "permittivity_at_633_nm": {"ε1": -6.7, "ε2": 18}, "interband_ε2": {"0.5 eV": 54, "0.75 eV": 61, "1 eV": 33, "1.25 eV": 36, "1.5 eV": 33, "2 eV": 17, "3 eV": 9.4, "5 eV": 7.5}, "plasmonic_quality_−ε1/ε2_at_633_nm": 0.37, "colour_CIELAB": {"L*": 80, "a*": 0, "b*": 8, "C*": 8}, "sunlight_absorbed_by_an_opaque_piece_percent": 39, "daylight_through_a_10_nm_film_percent": 29, "width_of_hyperbolic_range_eV": 0.0, "absorption_of_a_small_sphere_in_water_um2_per_um3": {"400 to 700 nm": 21, "700 to 1350 nm": 4.5}, "mean_interband_ε2_from_800_to_2500_nm": 44}, "structure": {"cell": {"a": 3.666, "c": 6.32}, "sites": [["Ni", "1a", 0, 0, 0], ["Ni", "4i", 0, 0.5, 0.2988], ["Sn", "1c", 0.5, 0.5, 0], ["P", "1b", 0, 0, 0.5]], "relaxed_in": "r²SCAN", "starting_structure": "a calculated one, made by putting other elements into a structure from the Materials Project or the Crystallography Open Database and relaxing it with the learned potential PET-OMat"}, "ground_state": {"method": "r²SCAN", "program": "dft", "energy_above_hull_meV_per_atom": 0, "magnetic_order": "none"}, "notes_on_the_results": {"notes": ["The free electrons' plasma energy is 3.99 eV (3.8 across c and 4.3 along c). The plasmon is given for light polarised along c, where the crystal conducts best. That polarisation's ε₁ first rises through zero at 1.31 eV, but with an ε₂ of 31 that is too damped to count as a plasmon. The lowest zero that is sharp, or has little loss, is the plasmon at 18.64 eV.", "Up to 8 eV, the mean ε₂ of the transitions between bands has a local peak of 67 at 0.6 eV. For light polarised along c, the ε₂ of the transitions between bands is already over 1 at 0.3 eV, the lowest energy that is looked at, so no onset is given. A clear window, in which it stays under 1 just above the plasmon, is looked for only where the plasmon lies under 5 eV.", "At 633 nm, depending on the polarisation, it reflects 62% across c and 55% along c, a contrast of 7 points.", "The absorption of a small sphere of it in water has no strong, clear peak between 0.5 and 5 eV, but rises to 50 μm² per μm³ by 5 eV. The sphere's plasmon needs ε₁ near −3.5 and a small ε₂.", "From 6.97 eV to 8 eV, the highest that is looked at, ε₁ is negative for one polarisation and positive for another, and that is the widest of several such stretches. But to count as hyperbolic it has to be larger in size than ε₂ in both, and no such range is 0.05 eV wide. Within that stretch it comes nearest at 7.44 eV, where ε is −0.54 + 5.6i across c and 1.3 + 5.6i along c."]}, "run_times": {"this_property": ["r²SCAN single point with independent-particle optics (7 atoms, 720 k-points, 53 empty bands): 25 min on 4 vCPUs (AMD EPYC)."]}}